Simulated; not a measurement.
{"formula": "Y4PSe2", "space_group": "R-3m", "property": "electric field gradients and quadrupole couplings", "method": {"name": "r²SCAN+rVV10", "program": "dft", "known_error": "In our tests on 74 crystals, none a known magnet or with a U, 83 quadrupole couplings lay typically 10% from the measured ones, but small ones can be far off, and in four salts with nearly degenerate d orbitals Fe's Mössbauer splittings were mostly 1.6 to 3 times too large."}, "notes": ["The gradients are for atoms at rest. Vzz is the tensor's principal value of largest size. A site's number counts its element's sites in the structure's order.", "The gradients are those of the magnetic state, whose order, uneven filling of the orbitals or slight distortion can give a site a gradient or an asymmetry that the structure's symmetry forbids. Where it makes a site's atoms differ, the largest is given.", "The remaining notes are on the crystal's structure and ground state.", "r²SCAN+rVV10 can give a metal moments that are too large, or that the real one lacks, and can choose the wrong order."], "caution": "Some of these results are doubtful; see the notes after them.", "structure": {"cell": {"a": 3.947, "c": 39.36}, "sites": [["Y", "6c", 0, 0, 0.1311], ["Y", "6c", 0, 0, 0.2939], ["P", "3a", 0, 0, 0], ["Se", "6c", 0, 0, 0.4191]], "relaxed_in": "r²SCAN+rVV10", "starting_structure": "a calculated one from the Alexandria database"}, "values": {"sites": {"Y1": {"Vzz_1e21_V_per_m2": -2.1, "asymmetry": 0.0}, "Y2": {"Vzz_1e21_V_per_m2": 0.22, "asymmetry": 0.0}, "P": {"Vzz_1e21_V_per_m2": 0.72, "asymmetry": 0.0, "Vzz_axis": "along c"}, "Se": {"Vzz_1e21_V_per_m2": 0.7, "asymmetry": 0.0}}}, "ground_state": {"method": "r²SCAN+rVV10", "program": "dft", "energy_above_hull_meV_per_atom": 19, "magnetic_order": "antiferromagnetic", "kind_of_order_is_decided_in_this_method": false}, "notes_on_the_results": {"notes": ["By Löwdin's projections, P's p orbital along the axis of Vzz holds 1.35 electrons, and the two across it 1.35 each on average. These counts move charge from anions to cations, so they compare only between sites with like neighbours, and to about 0.03 electron. In our tests an imbalance of under 0.2 electron followed the gradient poorly.", "At Y1, Y2 and Se, a coarser mesh of k-points may change the gradient by up to a quarter, or by 0.04 × 10²¹ V/m² where it is small.", "The remaining notes are on the crystal's structure and ground state.", "The magnetic order is undecided, since the lowest states are too close to rank with confidence."]}, "run_times": {"this_property": ["r²SCAN+rVV10 single point with electric field gradients, 2 runs (14 atoms, spin-polarised): 32 s (361 k-points) and 50 s (512 k-points) on 16 vCPUs (AMD EPYC).", "r²SCAN+rVV10 single point (14 atoms, 361 k-points, spin-polarised): 43 s on 16 vCPUs (AMD EPYC).", "Together these used 33 vCPU-minutes."]}}